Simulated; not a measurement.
{"formula": "Gd2Cu2Tl", "space_group": "Cmmm", "property": "magnetic ground state among collinear orders", "method": {"name": "r²SCAN", "program": "dft", "known_error": "On compounds whose moments are Gd's in our tests, it told rightly whether a magnet has a net moment or is an antiferromagnet in 74 of 88, and gave a net moment to 14 of the 68 antiferromagnets. Its competing phases and elements may have used any of our builds. Put on one zero, their energies agreed within 0.13 meV per atom in nine of ten, but about one magnetic run in fifty ended in another state."}, "notes": ["The moments are spins alone, and a site's is that within a sphere whose radius is about 0.4 of its atom's shortest bond.", "The values with spin–orbit coupling rest on a further run, with no atom moved and the spins started along c. All the others leave it out.", "The polarisation is averaged over about 0.1 eV.", "r²SCAN can choose the wrong magnetic order in a metal."], "caution": "Some of these results are doubtful; see the notes after them.", "structure": {"cell": {"a": 4.194, "b": 14.11, "c": 3.719}, "sites": [["Gd", "4i", 0, 0.1343, 0], ["Cu", "4j", 0, 0.2975, 0.5], ["Tl", "2c", 0.5, 0, 0.5]], "relaxed_in": "r²SCAN", "starting_structure": "a calculated one, made by putting other elements into a structure from the Materials Project or the Crystallography Open Database and relaxing it with the learned potential PET-OMat"}, "values": {"magnetic_order": "ferromagnetic", "kind_of_order_is_decided_in_this_method": true, "net_moment_μB_per_formula_unit": 15.17, "magnetisation_T": 1.61, "site_moments_μB": {"Gd": 7.18}, "spin_polarisation_at_fermi_level_percent": 20, "with_spin_orbit": {"sizes_of_spin_moments_μB": {"Gd": 7.15}, "net_spin_moment_μB_per_formula_unit": 15.15}, "without_it_on_the_same_k_points": {"sizes_of_spin_moments_μB": {"Gd": 7.18}, "net_spin_moment_μB_per_formula_unit": 15.25}, "list_of_orders": [{"order": "parallel spins", "energy_meV_per_magnetic_atom": 0}, {"order": "spins opposed in none of the Gd–Gd pairs at 3.70 Å, all at 3.79 Å and none at 3.89 Å", "energy_meV_per_magnetic_atom": 4.4}, {"order": "spins opposed in all of the Gd–Gd pairs at 3.70 Å, none at 3.79 Å and all at 3.89 Å", "energy_meV_per_magnetic_atom": 5.2}, {"order": "spins opposed in all of the Gd–Gd pairs at 3.70 Å, none at 3.79 Å and half at 3.89 Å", "energy_meV_per_magnetic_atom": 9.7}]}, "ground_state": {"method": "r²SCAN", "program": "dft", "energy_above_hull_meV_per_atom": 0}, "notes_on_the_results": {"notes": ["By their coarse meshes of k-points, the list's energies can be several meV off.", "This is the lowest state found from 12 collinear starts. The list's distances and energies, per Gd, are from rougher runs with fewer k-points, on the structure relaxed from parallel spins. With the two compared states relaxed and with the full k-points, the best other state lies 5.2 meV per Gd higher. The list leaves out further states, from +14.9 up."]}}